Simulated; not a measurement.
{"formula": "Rb2Ni(H2P2O7)2·2H2O", "space_group": "P-1", "property": "Bader charges", "method": {"name": "r²SCAN+U (U = 2.4 eV on Ni), with Bader's analysis of the density", "program": "our DFT code", "known_error": "In our tests on over 100 crystals, our DFT code's and VASP's mean charges of an element differed by 0.01 e in the median, and by about 0.3 e at most, in perchlorates, where our DFT code's match a calculation with all the electrons."}, "notes": ["Sites are numbered by element in the order of the structure's list, and are given only where an element's atoms differ by 0.05 e or more.", "A Bader charge is not an oxidation state: in a salt it's usually smaller, and in an alloy it also counts how the atoms share the space.", "Our own script averages the atoms' charges, and gives any maximum of the density on a bond between two like atoms of a non-metal or metalloid to those atoms.", "The remaining notes are on the crystal's structure and ground state.", "In our tests on oxides of divalent Mn or Ni, the gap in r²SCAN with a U was mostly too narrow, by up to 1.8 eV.", "r²SCAN+U can choose the wrong magnetic order, or give one to a crystal that really has none."], "caution": "The crystal's structure or ground state is in some doubt; see the notes after the results.", "structure": {"cell": {"a": 6.935, "b": 7.334, "c": 7.705, "alpha": 81.6, "beta": 70.6, "gamma": 85.56}, "sites": [["Rb", "2i", 0.4041, 0.7805, 0.2071], ["Ni", "1a", 0, 0, 0], ["H", "2i", 0.1159, 0.3198, 0.7957], ["H", "2i", 0.1184, 0.1838, 0.6535], ["H", "2i", 0.2363, 0.466, 0.0452], ["H", "2i", 0.4202, 0.233, 0.4196], ["P", "2i", 0.1517, 0.2326, 0.2604], ["P", "2i", 0.2635, 0.6974, 0.7443], ["O", "2i", 0.0513, 0.2115, 0.7808], ["O", "2i", 0.0899, 0.7332, 0.6444], ["O", "2i", 0.1878, 0.1151, 0.1075], ["O", "2i", 0.2301, 0.155, 0.4166], ["O", "2i", 0.2447, 0.4267, 0.1758], ["O", "2i", 0.2379, 0.504, 0.8464], ["O", "2i", 0.2548, 0.8481, 0.8595], ["O", "2i", 0.4566, 0.7088, 0.5675]], "relaxed_in": "r²SCAN+U (U = 2.4 eV on Ni)", "starting_structure": "a calculated one from the Materials Project"}, "values": {"mean_charges_e": {"Rb": 0.91, "Ni": 1.45, "H": 0.66, "P": 3.87, "O": -1.5}, "charges_of_unlike_sites_e": {"O1": -1.26, "O2": -1.61, "O3": -1.54, "O4": -1.53, "O5": -1.49, "O6": -1.54, "O7": -1.54, "O8": -1.49}, "mean_basin_volumes_Å3": {"Rb": 26.8, "Ni": 8.8, "H": 1.5, "P": 2.9, "O": 17.0}}, "ground_state": {"method": "r²SCAN+U", "program": "our DFT code", "energy_above_hull_meV_per_atom": 0, "magnetic_order": "ferromagnetic", "kind_of_order_is_decided_in_this_method": false}, "notes_on_the_results": {"notes": ["The basins leave out 2% of the cell, where the density is under 0.001 electrons per bohr³.", "The remaining notes are on the crystal's structure and ground state.", "The magnetic order is undecided, since the lowest states are too close to rank with confidence.", "The gap depends on the order: in r²SCAN+U and on the same k-points, another state, with opposed spins and no net moment, has a gap that is 0.05 eV wider."]}, "run_times": {"this_property": ["Our DFT code, r²SCAN+U single point with Bader charges (31 atoms, 120 k-points, spin-polarised): 82 s on 16 vCPUs (AMD EPYC)."]}}